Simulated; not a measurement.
{"formula": "Dy2O3", "space_group": "Ia-3", "property": "a dopant's or impurity's charge states, levels and formation energy", "of": {"defect": "B on Dy's site", "site": ["Dy", "8a", 0, 0, 0]}, "series": ["Guests on Dy's site in Dy2O3 (Ia-3)", "B on Dy's site in different crystals"], "results": {"r²SCAN": {"method": {"name": "r²SCAN supercell at one k-point, searched from several starting structures in PBEsol, corrected for its size, and set against HSE06's band edges, with the energies of the states that are stable or nearly so from a larger supercell of 160 atoms", "program": "VASP 6.6.1 for the supercells and the alignment of the band edges, and our DFT code for the host's permittivities, gap in HSE06 and competing phases, with our own scripts for the search, the relaxations and the size correction", "known_error": "As it's run here, against 16 measured levels of s and p elements on a site (12 in Si or Ge), this method was 0.09 eV off on average, or 7% of the gap (34% at worst), where guessing mid-gap is 31% off. That passed our mark. It gave no value for 2 more. The tests of the method as it's run here weren't blind: the calculation, and our rules for which values count, were refined after results on those cases had been seen, though nothing was fitted to them. Localised holes have come out as much as 0.8 eV too deep, which for Zn in Ga₂O₃ was 108% of the measured depth. Formation energies were checked only for 8 interstitial 3d metals in Si, and were 0.43 eV (16%) from measured ones on average, and mostly too low.", "formation_energies": "They are VASP's, all lowered by 0.28 eV, which is our DFT code's difference from it on single points at a charge of 0, each with its own elements. That is because VASP's PAW files here are lighter. For these runs in our DFT code, VASP's structures were stretched evenly by 0.67% in length, to its own lattice for this crystal."}, "values": {"host_band_gap_in_HSE06_eV": 5.45, "stable_charges": null, "transition_levels": [{"charges": "+4/+3", "above_valence_band_eV": 0.54, "below_conduction_band_eV": 4.91}, {"charges": "+3/+2", "above_valence_band_eV": null, "below_conduction_band_eV": null}, {"charges": "+2/+1", "above_valence_band_eV": null, "below_conduction_band_eV": null}, {"charges": "+1/0", "rests_on": "the carrier's orbital in the distorted cell without it, which avoids self-interaction", "above_valence_band_eV": 1.31, "below_conduction_band_eV": 4.14, "kind": "hole localised at the defect"}, {"charges": "0/-1", "above_valence_band_eV": 5.08, "below_conduction_band_eV": 0.37}], "formation_energy_with_fermi_level_at_valence_band_top_eV": {"+4": 2.44, "+3": 2.98, "+2": null, "+1": 4.06, "0": 5.38, "-1": 10.45, "-2": 16.11}, "formation_energy_with_fermi_level_in_mid_gap_eV": 5.38, "growth_for_these_energies": {"chemical_potentials_from_elements_at_0_K_eV": {"B": 0.0, "Dy": 0.0}}, "unpaired_electrons_outside_4f_shells": {"+4": 0, "+3": 1, "+2": 0, "+1": 1, "0": 0, "-1": 1}, "capture_of_a_carrier": {"charge_before": 1, "captures": "electron", "zero_phonon_line_eV": 4.14, "relaxation_energy_eV": 1.1, "mean_phonon_energy_meV": 45, "huang_rhys_factor": 24.3, "classical_barrier_to_nonradiative_capture_eV": 2.11, "emission_peak_if_radiative_eV": 3.04, "emission_width_at_300_K_eV": 0.62}}, "bader_charges": {"method": "Bader's partition of r²SCAN's density in our DFT code, on VASP's structures and spins, in units of e. They are usually much smaller than formal charges. For these runs in our DFT code, VASP's structures were stretched evenly by 0.67% in length, to its own lattice for this crystal.", "by_the_cell's_charge": {"+4": {"guest": 2.39, "atom_that_it_replaces": 2.17, "nearest_neighbours": [{"element": "O", "count": 3, "mean_charge": -1.56, "in_the_perfect_crystal": -1.44}]}, "+3": {"guest": 2.39, "atom_that_it_replaces": 2.17, "nearest_neighbours": [{"element": "O", "count": 3, "mean_charge": -1.56, "in_the_perfect_crystal": -1.44}]}, "0": {"guest": 2.39, "atom_that_it_replaces": 2.17, "nearest_neighbours": [{"element": "O", "count": 3, "mean_charge": -1.57, "in_the_perfect_crystal": -1.44}]}, "−1": {"guest": 2.39, "atom_that_it_replaces": 2.17, "nearest_neighbours": [{"element": "O", "count": 3, "mean_charge": -1.58, "in_the_perfect_crystal": -1.44}]}}}, "second_code": {"method": "Our DFT code repeated the stable states in r²SCAN as single points on VASP's structures and spins, with its own PAW files and its own energies of the elements. It then searched each for a lower electronic state, with the spin free and the atoms held. The structures, the band edges, any change in a larger supercell and any hydrogen-like estimate are taken from the first calculation, so those aren't checked. For these runs in our DFT code, VASP's structures were stretched evenly by 0.67% in length, to its own lattice for this crystal. For a localised carrier only the closed shell at its structure was repeated, since its energy is taken from that.", "levels_above_valence_band": {"(+4/+3)": {"VASP_eV": 0.54, "dft_eV": 0.57, "difference_as_percent_of_the_gap": 0.5}, "(+1/0)": {"VASP_eV": 1.31, "dft_eV": 1.29, "difference_as_percent_of_the_gap": -0.5}, "(0/−1)": {"VASP_eV": 5.08, "dft_eV": 4.98, "difference_as_percent_of_the_gap": -1.8}}, "formation_energy_from_the_elements_in_mid_gap": {"VASP_eV": 5.66, "dft_eV": 5.38, "difference_as_percent": -5.0}, "search_by_charge": {"+4": "It found no state more than 0.05 eV lower.", "+3": "It found no state more than 0.05 eV lower.", "0": "It found no state more than 0.05 eV lower.", "−1": "It found no state more than 0.05 eV lower."}}, "g0w0": {"method": "Our DFT code ran G₀W₀ from r²SCAN, without spin–orbit coupling, on the host's own cell, with a k-mesh of 2×2×2, and on the defect's closed shells, with the supercell's 80 sites and one k-point. A closed shell's quasiparticle gives the level with the atoms held, and our own code corrects that for the cell's size, taking its charge as a point. VASP's energy of the relaxation that follows is added where an electron leaves, and subtracted where one arrives. A level that takes several electrons at once is the mean of its steps. These levels weren't converged in the cell's size or checked against measurements, and a d or f level can depend strongly on the functional from which G₀W₀ starts.", "host's_gap_eV": 5.9, "levels": {"(+4/+3)": {"r²SCAN's_level_as_percent_of_HSE06's_gap": 10, "G₀W₀'s_level_above_its_valence_band_eV": 0.94, "as_percent_of_its_gap": 16, "steps": [{"from_charge": 4, "to_charge": 3, "G₀W₀'s_level_with_the_atoms_held_eV": 4.14, "r²SCAN's_relaxation_energy_eV": 3.22, "change_in_a_larger_supercell_eV": 0.01}]}}}}, "HSE06": {"method": {"name": "HSE06 supercell at one k-point, with the atoms relaxed from where r²SCAN left them after a search in PBEsol, and corrected for its size, with r²SCAN's changes of energy in a larger supercell of 160 atoms", "program": "Our DFT code, after the semilocal runs in VASP 6.6.1, with our own scripts for the search, the relaxations and the size correction", "known_error": "As it's run here, against 18 measured levels of s and p elements on a site (13 in Si or Ge), this method was 0.08 eV off on average, or 9% of the gap (36% at worst), and mostly too high, where guessing mid-gap is 32% off. That passed our mark. The tests of the method as it's run here weren't blind: the calculation, and our rules for which values count, were refined after results on those cases had been seen, though nothing was fitted to them. It usually binds a localised hole less deeply than the study in r²SCAN does."}, "values": {"host_band_gap_eV": 5.46, "stable_charges": null, "transition_levels": [{"charges": "+4/+3", "above_valence_band_eV": 0.75, "below_conduction_band_eV": 4.71}, {"charges": "+3/+1", "above_valence_band_eV": null, "below_conduction_band_eV": null}, {"charges": "+1/0", "above_valence_band_eV": 0.96, "below_conduction_band_eV": 4.5}, {"charges": "0/-1", "above_valence_band_eV": 5.06, "below_conduction_band_eV": 0.4}], "capture_of_a_carrier": {"charge_before": 1, "captures": "electron", "zero_phonon_line_eV": 4.5, "relaxation_energy_eV": 1.23, "mean_phonon_energy_meV": 44, "huang_rhys_factor": 27.8, "classical_barrier_to_nonradiative_capture_eV": 2.17, "emission_peak_if_radiative_eV": 3.27, "emission_width_at_300_K_eV": 0.66}}}, "DD-RSH-CAM": {"method": {"name": "DD-RSH-CAM supercell at one k-point, with the atoms relaxed from where r²SCAN left them after a search in PBEsol, and corrected for its size, with r²SCAN's changes of energy in a larger supercell of 160 atoms", "program": "Our DFT code, after the semilocal runs in VASP 6.6.1, with our own scripts for the search, the relaxations and the size correction", "known_error": "As it's run here, against 16 measured levels of s and p elements on a site (13 in Si or Ge), this method was 0.10 eV off on average, or 10% of the gap (42% at worst), and mostly too high, where guessing mid-gap is 31% off. That passed our mark. It gave no value for 2 more. The tests of the method as it's run here weren't blind: the calculation, and our rules for which values count, were refined after results on those cases had been seen, though nothing was fitted to them. Localised holes have come out over 1 eV too deep, which for Li in MgO is over 150% of the measured depth."}, "values": {"host_band_gap_eV": 6.73, "stable_charges": null, "transition_levels": [{"charges": "+4/+3", "above_valence_band_eV": 1.62, "below_conduction_band_eV": 5.1}, {"charges": "+3/+1", "above_valence_band_eV": null, "below_conduction_band_eV": null}, {"charges": "+1/0", "above_valence_band_eV": 2.21, "below_conduction_band_eV": 4.51}, {"charges": "0/-1", "above_valence_band_eV": 5.97, "below_conduction_band_eV": 0.76}, {"charges": "-1/-2", "above_valence_band_eV": 6.58, "below_conduction_band_eV": 0.15}], "capture_of_a_carrier": {"charge_before": 1, "captures": "electron", "zero_phonon_line_eV": 4.51, "relaxation_energy_eV": 1.33, "mean_phonon_energy_meV": 45, "huang_rhys_factor": 29.6, "classical_barrier_to_nonradiative_capture_eV": 1.9, "emission_peak_if_radiative_eV": 3.18, "emission_width_at_300_K_eV": 0.69}}}}, "agreement": "This defect has no settled list of stable charges in r²SCAN, HSE06 or DD-RSH-CAM, so the functionals aren't compared on those, or on whether it has donor or acceptor levels. Of the levels that can be compared, (+1/0) differs most: r²SCAN, HSE06 and DD-RSH-CAM put it 24%, 18% and 33% of the way up their gaps, and differ by 15% of the gap. Levels that aren't settled in r²SCAN, HSE06 and DD-RSH-CAM are left out of this comparison, and may differ more. These results aren't independent: the hybrids start from r²SCAN's structures and spins, or from each other's, and try no other charge, and r²SCAN takes HSE06's band edges.", "formation_energy_from_the_elements_in_mid_gap": {"about": "The guest comes from its element at 0 K, and any atom that it replaces returns to its own, so no compound limits their chemical potentials. The Fermi level is in the middle of HSE06's gap, and each method has its own lowest charge there. The elements have r²SCAN's structures and magnetic orders in each method, but for weak moments and moves worth under 0.05 eV, and any change that r²SCAN found in a larger supercell is added in each. Unless it's noted otherwise, the r²SCAN and rev-vdW-DF2 values are VASP's, shifted by our DFT code's difference from it on single points in r²SCAN. The HSE06 value comes from the same code and supercells as its levels, with no dispersion forces. The rev-vdW-DF2 value comes from single points in VASP on r²SCAN's structures and spins, at each charge within 0.5 eV of the lowest in r²SCAN. HSE06's and rev-vdW-DF2's formation energies haven't been checked against measurements. The shift of VASP's values is 0.28 eV downwards. The 4f electrons of Dy are held in the core, in the metal too, which may move all these values alike by some tenths of an eV.", "r²SCAN": {"program": "VASP, shifted towards our DFT code", "charge": 0, "energy_eV": 5.38}, "HSE06": {"no_value": "It isn't settled in this method."}, "rev-vdW-DF2": {"program": "VASP, shifted towards our DFT code", "charge": 0, "energy_eV": 5.19}, "agreement": {"on_the_sign": "they agree", "spread_eV": 0.19, "spread_as_percent_of_the_mean_size": 4}}, "explaining_quantities": {"about": "These are for the first supercell, and the charges that came out stable, except those whose energy is only an estimate. Each functional relaxes from the last one's structure, and stops once it's predicted to gain under 8 meV more (16 in r²SCAN, after its first step), so distances may be a few hundredths of an Å off its own minimum, or still the last one's. One k-point can split bonds that should be equal, by as much as 6% for a soft centre in a narrow gap, and so a splitting of that size doesn't show a real distortion. A guest's move off its site may be false too. Orbitals are Kohn–Sham ones at the supercell's one k-point, which misses the band edges, and count from that functional's own valence-band top with no correction for the cell's charge, so they aren't transition levels. The nearest atoms needn't all be bonded.", "host_band_edges_on_r²SCAN's_structure_with_the_mean_potentials_aligned": {"r²SCAN": {"valence_band_top_eV": 0.0, "conduction_band_bottom_eV": 4.52}, "HSE06": {"valence_band_top_eV": -0.75, "conduction_band_bottom_eV": 4.7}}, "host_static_permittivity_in_r²SCAN_principal_values": [12.7, 12.7, 12.7], "r²SCAN": {"moments_and_shares": "within VASP's atomic spheres", "nearest_atoms_of_the_replaced_atom_Å": {"O": [2.28, 2.28, 2.28, 2.28, 2.28, 2.28]}, "by_charge": {"+4": {"is_settled": false, "nearest_atoms_Å": {"O": [1.41, 1.42, 1.43, 2.28], "Dy": [2.73, 2.78]}, "guest_off_its_site_Å": 1.15, "largest_move_of_a_host_atom_Å": 2.01, "the_cell's_moment_μB": 0, "highest_filled_orbital": {"eV": -0.08, "percent_on_the_guest": 0}, "lowest_empty_orbital": {"eV": 3.27, "percent_on_the_guest": 0}}, "+3": {"is_settled": false, "nearest_atoms_Å": {"O": [1.4, 1.41, 1.43, 2.43], "Dy": [2.71, 2.78]}, "guest_off_its_site_Å": 1.19, "largest_move_of_a_host_atom_Å": 1.6, "the_cell's_moment_μB": 1, "moment_on_the_guest_μB": 0.0, "highest_filled_orbital": {"eV": 0.02, "percent_on_the_guest": 0}, "lowest_empty_orbital": {"eV": 1.05, "percent_on_the_guest": 0}}, "+1": {"is_settled": false, "nearest_atoms_Å": {"O": [1.39, 1.4, 1.42, 3.15], "Dy": [2.7, 2.76]}, "guest_off_its_site_Å": 1.22, "largest_move_of_a_host_atom_Å": 0.6, "percent_of_the_trapped_carrier_on_the_guest": 0}, "0": {"is_settled": false, "nearest_atoms_Å": {"O": [1.4, 1.4, 1.43, 3.15], "Dy": [2.7, 2.76]}, "guest_off_its_site_Å": 1.21, "largest_move_of_a_host_atom_Å": 0.58, "the_cell's_moment_μB": 0, "highest_filled_orbital": {"eV": 0.24, "percent_on_the_guest": 0}, "lowest_empty_orbital": {"eV": 4.73, "percent_on_the_guest": 2}}, "-1": {"is_settled": false, "nearest_atoms_Å": {"O": [1.38, 1.4, 1.42, 3.12], "Dy": [2.71, 2.73]}, "guest_off_its_site_Å": 1.23, "largest_move_of_a_host_atom_Å": 0.69, "the_cell's_moment_μB": 1, "moment_on_the_guest_μB": 0.01, "highest_filled_orbital": {"eV": 3.53, "percent_on_the_guest": 1}, "lowest_empty_orbital": {"eV": 4.73, "percent_on_the_guest": 1}}}}, "HSE06": {"moments_and_shares": "Hirshfeld's and Voronoi's, in our DFT code", "nearest_atoms_of_the_replaced_atom_Å": {"O": [2.28, 2.28, 2.28, 2.28, 2.28, 2.28]}, "by_charge": {"+4": {"is_settled": false, "nearest_atoms_Å": {"O": [1.39, 1.4, 1.41, 2.28], "Dy": [2.73, 2.78]}, "guest_off_its_site_Å": 1.13, "largest_move_of_a_host_atom_Å": 2.01, "the_cell's_moment_μB": 0, "highest_filled_orbital": {"eV": -0.06, "percent_on_the_guest": 0}, "lowest_empty_orbital": {"eV": 4.76, "percent_on_the_guest": 0}}, "+3": {"is_settled": false, "nearest_atoms_Å": {"O": [1.39, 1.39, 1.41, 2.4], "Dy": [2.7, 2.77]}, "guest_off_its_site_Å": 1.18, "largest_move_of_a_host_atom_Å": 1.6, "the_cell's_moment_μB": 1, "moment_on_the_guest_μB": 0.0, "highest_filled_orbital": {"eV": 0.06, "percent_on_the_guest": 0}, "lowest_empty_orbital": {"eV": 2.6, "percent_on_the_guest": 0}}, "+1": {"is_settled": false, "nearest_atoms_Å": {"O": [1.39, 1.39, 1.42, 3.16], "Dy": [2.7, 2.76]}, "guest_off_its_site_Å": 1.2, "largest_move_of_a_host_atom_Å": 0.59, "the_cell's_moment_μB": 1, "moment_on_the_guest_μB": 0.0, "highest_filled_orbital": {"eV": 0.11, "percent_on_the_guest": 0}, "lowest_empty_orbital": {"eV": 2.0, "percent_on_the_guest": 0}}, "0": {"is_settled": false, "nearest_atoms_Å": {"O": [1.39, 1.39, 1.42, 3.18], "Dy": [2.71, 2.77]}, "guest_off_its_site_Å": 1.19, "largest_move_of_a_host_atom_Å": 0.59, "the_cell's_moment_μB": 0, "highest_filled_orbital": {"eV": 0.28, "percent_on_the_guest": 0}, "lowest_empty_orbital": {"eV": 5.72, "percent_on_the_guest": 2}}, "-1": {"is_settled": false, "nearest_atoms_Å": {"O": [1.38, 1.39, 1.42, 3.15], "Dy": [2.72, 2.74]}, "guest_off_its_site_Å": 1.2, "largest_move_of_a_host_atom_Å": 0.68, "the_cell's_moment_μB": 1, "moment_on_the_guest_μB": 0.0, "highest_filled_orbital": {"eV": 4.11, "percent_on_the_guest": 0}, "lowest_empty_orbital": {"eV": 5.72, "percent_on_the_guest": 1}}}}, "DD-RSH-CAM": {"moments_and_shares": "Hirshfeld's and Voronoi's, in our DFT code", "nearest_atoms_of_the_replaced_atom_Å": {"O": [2.28, 2.28, 2.28, 2.28, 2.28, 2.28]}, "by_charge": {"+4": {"is_settled": false, "nearest_atoms_Å": {"O": [1.38, 1.39, 1.4, 2.29], "Dy": [2.72, 2.78]}, "guest_off_its_site_Å": 1.14, "largest_move_of_a_host_atom_Å": 2.03, "the_cell's_moment_μB": 0, "highest_filled_orbital": {"eV": -0.07, "percent_on_the_guest": 0}, "lowest_empty_orbital": {"eV": 6.13, "percent_on_the_guest": 0}}, "+3": {"is_settled": false, "nearest_atoms_Å": {"O": [1.38, 1.38, 1.4, 2.43], "Dy": [2.69, 2.76]}, "guest_off_its_site_Å": 1.2, "largest_move_of_a_host_atom_Å": 1.66, "the_cell's_moment_μB": 1, "moment_on_the_guest_μB": 0.0, "highest_filled_orbital": {"eV": 0.08, "percent_on_the_guest": 0}, "lowest_empty_orbital": {"eV": 4.74, "percent_on_the_guest": 0}}, "+1": {"is_settled": false, "nearest_atoms_Å": {"O": [1.38, 1.38, 1.4, 3.16], "Dy": [2.7, 2.76]}, "guest_off_its_site_Å": 1.21, "largest_move_of_a_host_atom_Å": 0.6, "the_cell's_moment_μB": 1, "moment_on_the_guest_μB": 0.0, "highest_filled_orbital": {"eV": 0.12, "percent_on_the_guest": 0}, "lowest_empty_orbital": {"eV": 4.24, "percent_on_the_guest": 0}}, "0": {"is_settled": false, "nearest_atoms_Å": {"O": [1.37, 1.38, 1.4, 3.17], "Dy": [2.7, 2.76]}, "guest_off_its_site_Å": 1.2, "largest_move_of_a_host_atom_Å": 0.6, "the_cell's_moment_μB": 0, "highest_filled_orbital": {"eV": 0.32, "percent_on_the_guest": 0}, "lowest_empty_orbital": {"eV": 7.03, "percent_on_the_guest": 1}}, "-1": {"is_settled": false, "nearest_atoms_Å": {"O": [1.36, 1.38, 1.4, 3.14], "Dy": [2.71, 2.73]}, "guest_off_its_site_Å": 1.22, "largest_move_of_a_host_atom_Å": 0.7, "the_cell's_moment_μB": 1, "moment_on_the_guest_μB": 0.0, "highest_filled_orbital": {"eV": 4.58, "percent_on_the_guest": 0}, "lowest_empty_orbital": {"eV": 7.04, "percent_on_the_guest": 1}}, "-2": {"is_settled": false, "nearest_atoms_Å": {"O": [1.36, 1.38, 1.4, 3.12], "Dy": [2.72, 2.72]}, "guest_off_its_site_Å": 1.23, "largest_move_of_a_host_atom_Å": 0.74, "the_cell's_moment_μB": 0, "highest_filled_orbital": {"eV": 5.21, "percent_on_the_guest": 0}, "lowest_empty_orbital": {"eV": 7.2, "percent_on_the_guest": 1}}}}}, "structure": {"host": {"relaxed_in": "r²SCAN", "relaxed_by": "VASP 6.6.1", "cell": {"a": 10.599}, "sites": [["Dy", "8a", 0, 0, 0], ["Dy", "24d", 0.2823, 0, 0.25], ["O", "48e", 0.0986, 0.1412, 0.6295]], "starting_structure": "a calculated one from the Materials Project"}, "defect_in_r²SCAN": {"supercell_vectors_Å": [[0.0, 0.0, -10.599], [0.0, 10.599, 0.0], [10.599, 0.0, 0.0]], "the_16_nearest_atoms_from_the_guest_by_charge_Å": {"+4, not settled": [["O", -0.44, 1.31, 0.3], ["O", 1.29, -0.56, 0.22], ["O", -1.06, -0.96, -0.07], ["O", 0.35, 0.52, -2.2], ["Dy", -2.14, 0.24, 1.68], ["Dy", 0.23, -2.47, 1.27], ["O", 1.48, 1.47, -2.18], ["O", -0.85, 1.24, -2.62], ["O", -0.83, -1.25, 2.84], ["O", 1.62, 1.28, 2.75], ["Dy", 0.3, 2.88, 1.9], ["Dy", 3.21, 0.32, 1.58], ["Dy", -2.34, 2.53, -1.04], ["O", -1.26, 1.62, 3.14], ["Dy", -2.41, -2.68, -1.11], ["Dy", 3.0, -2.08, -1.01]], "+3, not settled": [["O", -0.51, 0.29, 1.28], ["O", 1.31, 0.25, -0.46], ["O", -0.97, -0.1, -1.05], ["O", 0.87, -2.25, 0.33], ["Dy", 0.2, 1.64, -2.14], ["Dy", -2.49, 1.21, 0.26], ["O", 1.22, -2.7, -0.92], ["O", -1.29, 2.79, -0.82], ["O", -1.41, -2.67, 1.48], ["O", 1.27, 2.73, 1.63], ["Dy", 2.86, 1.88, 0.32], ["Dy", 0.27, 1.52, 3.21], ["Dy", 2.51, -1.07, -2.37], ["O", 1.6, 3.08, -1.26], ["Dy", -2.09, -1.21, 2.9], ["Dy", -2.72, -1.18, -2.35]], "+1, not settled": [["O", 0.2, -0.41, 1.31], ["O", 0.27, 1.27, -0.52], ["O", -0.12, -1.05, -0.95], ["Dy", 1.6, -2.16, 0.24], ["Dy", 1.21, 0.24, -2.47], ["O", 2.76, -0.86, -1.26], ["O", 2.68, 1.59, 1.31], ["O", -2.71, 1.47, -1.4], ["O", -2.84, -1.25, 1.48], ["Dy", 1.83, 0.29, 2.9], ["O", -2.39, 1.94, 1.73], ["Dy", 1.49, 3.2, 0.32], ["Dy", -1.24, -2.38, 2.49], ["O", 3.03, -1.3, 1.65], ["Dy", -1.24, 2.86, -2.06], ["Dy", -1.2, -2.38, -2.68]], "0, not settled": [["O", 0.28, 1.27, -0.52], ["O", 0.2, -0.43, 1.31], ["O", -0.12, -1.05, -0.96], ["Dy", 1.6, -2.17, 0.24], ["Dy", 1.21, 0.24, -2.47], ["O", 2.75, -0.87, -1.27], ["O", 2.65, 1.6, 1.3], ["O", -2.7, 1.48, -1.44], ["Dy", 1.83, 0.28, 2.9], ["O", -2.84, -1.25, 1.48], ["Dy", 1.49, 3.21, 0.33], ["O", -2.41, 1.96, 1.78], ["Dy", -1.24, -2.35, 2.48], ["O", 3.03, -1.31, 1.65], ["Dy", -1.23, 2.87, -2.06], ["Dy", -1.2, -2.39, -2.69]], "-1, not settled": [["O", 1.31, 0.21, -0.4], ["O", -0.54, 0.28, 1.27], ["O", -0.93, -0.12, -1.07], ["Dy", 0.34, 1.58, -2.18], ["Dy", -2.43, 1.23, 0.2], ["O", -1.19, 2.75, -0.9], ["O", -1.35, -2.69, 1.43], ["O", 1.38, 2.62, 1.54], ["O", 1.56, -2.81, -1.29], ["Dy", 3.02, 1.76, 0.15], ["Dy", 0.4, 1.48, 3.17], ["O", 1.85, -2.42, 1.93], ["Dy", -1.99, -1.23, 2.81], ["Dy", 2.62, -1.15, -2.33], ["O", 1.72, 3.05, -1.35], ["Dy", -2.63, -1.2, -2.42]]}}}, "notes": {"on all the methods": ["Charges from +4 to −2 were calculated, in a supercell of 80 atoms whose images lie 10.6 Å apart. There, at one mean-value k-point, away from Γ, VASP relaxed 181 defect structures with PBEsol, and then, with r²SCAN, the best at each charge that the defect held. A relaxation stops, often at its first step in the second functional, once it is predicted to gain under 4 meV more in the first or 8 meV in the second (16 after its first step), and that gain is counted. One that runs out of steps may have up to 50 meV left. The size correction (after Kumagai and Oba) uses a static permittivity of 12.7. Of the structures in PBEsol, 84 began from random distortions on the reported site, at charges of +4, +3, +2, +1, 0, −1 and −2, and 14 of these came to no usable end. Where PBEsol left other forms near the best there, the lowest few were relaxed in r²SCAN too. Last, eight in PBEsol began from the best structure of a nearby charge, which led to a lower state at a charge of +2. That stage, with its finds carried to nearby charges, lowered the first supercell's own state by 0.09 eV at +2. Each of two sites of Dy had its own search through the charges. The numbers here are for the site Dy1, on which the defect costs least in r²SCAN, to within 0.1 eV, in mid-gap.", "The levels on the other site are only for information, and are from r²SCAN's energies in the first supercell, counted from HSE06's valence-band top. On Dy2 it costs 0.01 eV less in mid-gap, and has (+4/+3) at 0.68 eV; (+3/+1) unsettled at 0.73 eV; (+1/0) at 1.25 eV; (0/−1) at 4.70 eV; (−1/−2) at 4.95 eV.", "An electron that might trap itself beside it wasn't sought.", "Only the nearest neighbours are listed, so longer bonds may be left out.", "An element's sites are numbered in the order in which the structure lists them.", "Every value leaves out spin–orbit coupling, which in r²SCAN narrows the host's gap by 0.02 eV (0%).", "The host was relaxed with its symmetry kept. On a coarser k-mesh that both codes took, VASP's gap with the supercell's PAW files differs from our DFT code's in HSE06 by +0.041 eV (+0.7%), and in DD-RSH-CAM by +0.044 eV (+0.7%). The conduction-band bottom is set by our DFT code's gap, so depths below it from VASP's cells would change by as much against VASP's own.", "DD-RSH-CAM's share of exact exchange comes from the electronic permittivity in r²SCAN, and wasn't made self-consistent. Fitted to the screening in the random-phase approximation on r²SCAN's bands, its inverse range is 1.41 Å⁻¹.", "The search can still miss a lower structure. In 91 settled defects of a random sample, twelve further random starting structures at each charge that they held lowered the least energy at some Fermi level by over 0.1 eV in 11, in r²SCAN's first supercell. The median of those falls was 0.4 eV (17% of the gap), and the largest 1.9 eV. Counting unstable charges too, 27 of 424 states fell by over 0.1 eV. This record's values include no such further random structures.", "Our DFT code ran the hybrids, and any G₀W₀, on VASP's lattice, where its own r²SCAN has this crystal under a pressure of 3.3 GPa. ", "At a charge of +2, the search's last stage replaced its earlier state, for a gain of under 0.5 eV. That earlier state could still be the lower in a larger supercell or a hybrid.", "To scale any error here, 0.1 eV is 1.8% of this crystal's gap in HSE06. The tests and other runs of ours that the methods' notes cite mostly used earlier builds of the programs."], "on r²SCAN": ["Aligned by the mean electrostatic potential, HSE06's valence-band top lies 0.75 eV below r²SCAN's, and its conduction-band bottom 0.18 eV above r²SCAN's, whose gap is 4.52 eV with the supercell's settings. The 4f electrons of Dy are held in the core, so any band edge, level or trapping that they would bring is left out. Unless it is said below, a deep level stays put while those edges move, so its depth changes by that edge's shift.", "With r²SCAN, VASP also relaxed the states that are stable or nearly so in a larger supercell, of 160 atoms whose images lie 15.0 Å apart, and corrected them likewise. That changed their energies by +0.02 eV at +4, +0.04 eV at +3, −0.02 eV at +2, +0.02 eV at +1, 0.00 eV at +1 with the hole trapped, +0.05 eV at 0, +0.07 eV at −1 and +0.07 eV at −2. The results include those changes, while the structures and the relaxation that follows a capture are the first cell's. Any other charge takes the change of the nearest one that was repeated without a trapped carrier. Counting from the valence-band top, the first cell alone gave (+4/+3) at 0.53 eV; (+3/+1) unsettled at 0.56 eV; (+1/0) at 1.27 eV; (0/−1) at 5.06 eV.", "The charges' crossing (+3/0) lies 0.80 eV above the valence-band top. At the level (+1/0) the hole is localised on a single O (one with 3 Dy neighbours). Its energy is taken from the orbital that it empties, in the distorted cell with that orbital filled, since r²SCAN would spread it out, and moves with the valence-band top from r²SCAN to HSE06.", "At a charge of 0, it has 3 O at 1.40 to 1.43 Å, where Dy had 6 O at 2.28 Å (of which 3 O are now 3.40 to 3.58 Å away), and lies 1.2 Å off the site. At a charge of −1, with one unpaired electron and 62% of the atoms' spin on three Dy, it has 3 O at 1.38 to 1.42 Å, where Dy had 6 O at 2.28 Å (of which 3 O are now 3.33 to 3.61 Å away), and lies 1.2 Å off the site. At a charge of +3, with one unpaired electron and 75% of the atoms' spin on two O, it has 4 O at 1.40 to 2.43 Å, where Dy had 6 O at 2.28 Å (of which 2 O are now 3.10 to 3.36 Å away), and lies 1.2 Å off the site, and one O atom has moved 1.6 Å towards the defect's site, and two O have formed a bond of 1.38 Å. At a charge of +4, it has 4 O at 1.41 to 2.28 Å, where Dy had 6 O at 2.28 Å (of which 2 O are now 3.02 Å away), and lies 1.1 Å off the site, and one O atom has moved 2.0 Å off its site, and two O have formed a bond of 1.46 Å. At a charge of +1 the defect has the localised hole. 74% of its orbital is on one O. The O's 3 bonds to Dy, of 2.13 to 2.24 Å, lengthen by 0.14 Å.", "At a charge of +1 the defect can capture an electron from the conduction-band bottom, which frees 4.14 eV. The atoms then move, by 3.1 amu^½ Å in mass-weighted distance, and give 1.10 eV to phonons, so the emission peaks at 3.04 eV. Of that relaxation, 0.31 eV is the correction for the cell's size, mostly for the ions' polarisation beyond it. The motion and its forces are only those within the cell. By the forces that set off that motion, the phonons' mean energy is 45 meV, and so the Huang–Rhys factor is 24. That makes the band 0.52 eV wide at half its height in the cold, and 0.62 eV at 300 K. The two states' parabolas cross 2.1 eV up, which is the classical barrier to capture without light. Any error in HSE06's gap passes into these energies. Stiff modes rule the phonons' mean energy, so the Huang–Rhys factor is a lower bound. In our tests of an earlier version of this method in GaN, emission peaks were 0.15 to 0.9 eV too low, or 4 to 26% of its gap.", "The closed shell at a charge of +2 came out unstable beside a stable open one, from whose structure it may not have been started. So a lower form or spin of it may have been missed, and its energy and levels aren't settled. By this method a hole also traps itself in the perfect crystal, by 0.48 eV, so no more than the rest of its depth binds it to the defect.", "These numbers aren't settled, and are only for information. The charges that came out stable are +4, +3, +1, 0 and −1. With the Fermi level at the valence-band top, the formation energy came out at 3.85 eV at a charge of +2. Counted from the valence-band top, the runs put the level (+3/+1) at 0.54 eV.", "The size correction reaches 1.7 eV in the first supercell, so the energy at a charge of +4 is less sure. The level (+4/+3) lies inside r²SCAN's own valence band, and would leave the gap if it moved with that edge to HSE06's. By this method, the last hole at a charge of +4 is bound hardly more deeply, if at all, than one that traps itself in the perfect crystal, which gains 0.48 eV with its self-interaction avoided. So it may belong or pass to the host, and that charge may not be stable. Its structure at a charge of +2 isn't described here, and may differ by bonds that are broken or made. HSE06 often makes so wide a gap too narrow, by a few tenths of an eV or, in the widest, by over 2 eV, so levels may lie further from one edge or both than is given, and one just inside the true gap may be missed. The edges' error also passes into the formation energies of charged states, and of those with a shallow or localised carrier.", "At a charge of +4 or +3, some of the holes are in a bond between the host's own O atoms. In r²SCAN the lowest such bond that we found in the perfect crystal, calculated likewise, has its own level (+2/0) 0.33 eV above the valence-band top. The perfect crystal wasn't tried with several such bonds, which may attract each other, so a level at which a second one forms may still be the host's.", "The formation energies count from the elements at 0 K, and not from a real growth, since a compound that limits that is held out so that predictions can be checked on it. So they don't tell how readily the defect forms, and may be below zero.", "Between the charges +4 and +3 this B's Bader charge changes by only 0.01 e, so the carriers that make that difference probably lie mostly on the host's atoms.", "Between the charges +3 and 0 this B's Bader charge changes by only 0.01 e, so the carriers that make that difference probably lie mostly on the host's atoms.", "Between the charges 0 and −1 this B's Bader charge changes by only 0.01 e, so the carriers that make that difference probably lie mostly on the host's atoms.", "This B has no valence electron left to give once the defect's charge is 0, so at +4 the further holes are on the host's atoms."], "on HSE06": ["Our DFT code then relaxed the perfect cell and eight of the defect's structures in HSE06, on the same lattice. The perfect cell's atoms hardly moved. The valence-band top and the gap of 5.46 eV are HSE06's by our DFT code for the crystal's own cell, whose atoms were relaxed likewise, but on a k-mesh and with its symmetry kept. That widened the gap by 0.01 eV. The 4f electrons of Dy are held in the core, so any band edge, level or trapping that they would bring is left out.", "The study in r²SCAN has these doubts. The closed shell at a charge of +2 came out unstable beside a stable open one, from whose structure it may not have been started. So a lower form or spin of it may have been missed, and its energy and levels aren't settled. By this method a hole also traps itself in the perfect crystal, by 0.48 eV, so no more than the rest of its depth binds it to the defect. The hybrid started only from its structures, so a level beside a charge of +2 isn't settled here either.", "At each structure's end our DFT code searched for a lower electronic state, with the net spin free. The atoms were held in that search, so it can miss a state that is lower only once they have moved. For the states that count it found none more than 0.03 eV lower.", "With r²SCAN, VASP also relaxed the states that are stable or nearly so in a larger supercell, of 160 atoms whose images lie 15.0 Å apart, and corrected them likewise. That changed their energies by +0.02 eV at +4, +0.04 eV at +3, −0.02 eV at +2, 0.00 eV at +1, +0.05 eV at 0, +0.07 eV at −1 and +0.07 eV at −2. HSE06 wasn't run in that cell, and its energies at those charges are given the same changes. Any other charge takes the change of the nearest one that was repeated without a trapped carrier. Where its own hole is spread and not trapped, that state takes the change of the one without it.", "As the Fermi level rises through the gap, the defect's charge seems to go from +4 to +3, then +1, then 0, then −1. (+4/+3) lies 0.75 eV above the valence-band top and 4.71 eV below the conduction-band bottom. (+3/+1) isn't settled, and came out 0.85 eV above the valence-band top and 4.62 eV below the conduction-band bottom. It takes more than one electron at once, but there the charge +2 lies 0.01 eV higher, so near that a negative U isn't shown. (+1/0) lies 0.96 eV above the valence-band top and 4.50 eV below the conduction-band bottom. (0/−1) lies 5.06 eV above the valence-band top and 0.40 eV below the conduction-band bottom.", "Counting from the valence-band top, the study from r²SCAN's energies, in HSE06's gap of 5.45 eV on r²SCAN's structure, has (+4/+3) at 0.54 eV; (+3/+1) unsettled at 0.54 eV; (+1/0) at 1.31 eV; (0/−1) at 5.08 eV. That study's energy at a charge of +1 isn't plain r²SCAN's, whose self-interaction tends to spread a carrier. The trapped hole's energy is taken from its orbital, as calculated in the same structure without that carrier. Not all of that study's levels are settled.", "At a charge of 0, it has 3 O at 1.39 to 1.42 Å, where Dy had 6 O at 2.28 Å (of which 3 O are now 3.36 to 3.55 Å away), and lies 1.2 Å off the site. At a charge of +1, with one unpaired electron and 83% of the atoms' spin on one O, it has 3 O at 1.39 to 1.42 Å, where Dy had 6 O at 2.28 Å (of which 3 O are now 3.35 to 3.46 Å away), and lies 1.2 Å off the site. At a charge of −1, with one unpaired electron and 69% of the atoms' spin on four Dy, it has 3 O at 1.38 to 1.42 Å, where Dy had 6 O at 2.28 Å (of which 3 O are now 3.29 to 3.57 Å away), and lies 1.2 Å off the site. At a charge of +3, with one unpaired electron and 88% of the atoms' spin on two O, it has 4 O at 1.39 to 2.40 Å, where Dy had 6 O at 2.28 Å (of which 2 O are now 3.04 to 3.36 Å away), and lies 1.2 Å off the site, and one O atom has moved 1.6 Å towards the defect's site, and two O have formed a bond of 1.32 Å. At a charge of +4, it has 4 O at 1.39 to 2.28 Å, where Dy had 6 O at 2.28 Å (of which 2 O are now 2.96 to 2.98 Å away), and lies 1.1 Å off the site, and one O atom has moved 2.0 Å off its site, and two O have formed a bond of 1.43 Å.", "The defect's own relaxation in HSE06 gained 0.08 eV at +4, 0.11 eV at +3, 0.06 eV at +2, 0.03 eV at +1, 0.03 eV at 0, 0.03 eV at −1 and 0.03 eV at −2. With self-interaction taken out, the study in r²SCAN traps a hole 1.31 eV from the valence-band top, at a charge of +1. Methods can differ by half an eV or more on such a carrier, even on one structure.", "At a charge of +1 the defect can capture an electron from the conduction-band bottom, which frees 4.50 eV. The atoms then move, by 3.3 amu^½ Å in mass-weighted distance, and give 1.23 eV to phonons, so the emission peaks at 3.27 eV. Of that relaxation, 0.31 eV is the correction for the cell's size, mostly for the ions' polarisation beyond it. The motion and its forces are only those within the cell. By the forces that set off that motion, the phonons' mean energy is 44 meV, and so the Huang–Rhys factor is 28. That makes the band 0.55 eV wide at half its height in the cold, and 0.66 eV at 300 K. The two states' parabolas cross 2.2 eV up, which is the classical barrier to capture without light. Any error in HSE06's gap passes into these energies. Stiff modes rule the phonons' mean energy, so the Huang–Rhys factor is a lower bound. This hybrid's light, as it's calculated here, wasn't checked against measurement.", "In the study in r²SCAN, the last hole at a charge of +4 is bound hardly more deeply, if at all, than one that traps itself in the perfect crystal, which gains 0.48 eV with its self-interaction avoided. So it may belong or pass to the host, and that charge may not be stable. HSE06 often makes so wide a gap too narrow, by a few tenths of an eV or, in the widest, by over 2 eV, so levels may lie further from one edge or both than is given, and one just inside the true gap may be missed.", "The search can miss holes that are trapped on separate anions, and the hybrid was given a further start for them only where its notes say so, on one choice of atoms. So a state with several holes may lie lower than any here, by some tenths of an eV or more, which would move or add levels on the valence band's side.", "At a charge of +4 or +3, some of the holes are in a bond between the host's own O atoms. In HSE06 the lowest such bond that we found in the perfect crystal, calculated likewise, has its own level (+2/0) 0.40 eV above the valence-band top. The perfect crystal wasn't tried with several such bonds, which may attract each other, so a level at which a second one forms may still be the host's.", "This B has no valence electron left to give once the defect's charge is 0, so at +4 the further holes are on the host's atoms."], "on DD-RSH-CAM": ["Our DFT code then relaxed the perfect cell and eight of the defect's structures in DD-RSH-CAM, on the same lattice. The perfect cell's atoms hardly moved. The valence-band top and the gap of 6.73 eV are DD-RSH-CAM's by our DFT code for the crystal's own cell, whose atoms were relaxed likewise, but on a k-mesh and with its symmetry kept. That narrowed the gap by 0.01 eV. The 4f electrons of Dy are held in the core, so any band edge, level or trapping that they would bring is left out. DD-RSH-CAM's share of exact exchange falls from 100% at short range to 25% at long range, which is the inverse of the crystal's electronic permittivity, and is half way between at 0.3 Å.", "The study in r²SCAN has these doubts. The closed shell at a charge of +2 came out unstable beside a stable open one, from whose structure it may not have been started. So a lower form or spin of it may have been missed, and its energy and levels aren't settled. By this method a hole also traps itself in the perfect crystal, by 0.48 eV, so no more than the rest of its depth binds it to the defect. The hybrid started only from its structures, so a level beside a charge of +2 isn't settled here either.", "At each structure's end our DFT code searched for a lower electronic state, with the net spin free. The atoms were held in that search, so it can miss a state that is lower only once they have moved. For the states that count it found none more than 0.03 eV lower.", "With r²SCAN, VASP also relaxed the states that are stable or nearly so in a larger supercell, of 160 atoms whose images lie 15.0 Å apart, and corrected them likewise. That changed their energies by +0.02 eV at +4, +0.04 eV at +3, −0.02 eV at +2, 0.00 eV at +1, +0.05 eV at 0, +0.07 eV at −1 and +0.07 eV at −2. DD-RSH-CAM wasn't run in that cell, and its energies at those charges are given the same changes. Any other charge takes the change of the nearest one that was repeated without a trapped carrier. Where its own hole is spread and not trapped, that state takes the change of the one without it.", "As the Fermi level rises through the gap, the defect's charge seems to go from +4 to +3, then +1, then 0, then −1, then −2. (+4/+3) lies 1.62 eV above the valence-band top and 5.10 eV below the conduction-band bottom. (+3/+1) isn't settled, and came out 1.74 eV above the valence-band top and 4.98 eV below the conduction-band bottom. It takes more than one electron at once (negative U), and there the charge +2 lies 0.20 eV higher. (+1/0) lies 2.21 eV above the valence-band top and 4.51 eV below the conduction-band bottom. (0/−1) lies 5.97 eV above the valence-band top and 0.76 eV below the conduction-band bottom. (−1/−2) lies 6.58 eV above the valence-band top and 0.15 eV below the conduction-band bottom.", "Counting from the valence-band top, the study from r²SCAN's energies, in HSE06's gap of 5.5 eV, has (+4/+3) at 0.54 eV; (+3/+1) unsettled at 0.54 eV; (+1/0) at 1.31 eV; (0/−1) at 5.08 eV. That puts (+4/+3) 4.91 eV, (+1/0) 4.14 eV and (0/−1) 0.37 eV below HSE06's conduction-band bottom. That study's energy at a charge of +1 isn't plain r²SCAN's, whose self-interaction tends to spread a carrier. The trapped hole's energy is taken from its orbital, as calculated in the same structure without that carrier. Not all of that study's levels are settled.", "At a charge of 0, it has 3 O at 1.37 to 1.40 Å, where Dy had 6 O at 2.28 Å (of which 3 O are now 3.38 to 3.58 Å away), and lies 1.2 Å off the site. At a charge of +1, with one unpaired electron and 89% of the atoms' spin on one O, it has 3 O at 1.38 to 1.40 Å, where Dy had 6 O at 2.28 Å (of which 3 O are now 3.38 to 3.45 Å away), and lies 1.2 Å off the site. At a charge of −1, with one unpaired electron and 69% of the atoms' spin on four Dy, it has 3 O at 1.36 to 1.40 Å, where Dy had 6 O at 2.28 Å (of which 3 O are now 3.31 to 3.61 Å away), and lies 1.2 Å off the site, and one O atom has moved 0.7 Å towards the defect's site. At a charge of −2, it has 3 O at 1.36 to 1.40 Å, where Dy had 6 O at 2.28 Å (of which 3 O are now 3.27 to 3.61 Å away), and lies 1.2 Å off the site, and one O atom has moved 0.7 Å towards the defect's site. At a charge of +3, with one unpaired electron and 93% of the atoms' spin on two O, it has 4 O at 1.38 to 2.43 Å, where Dy had 6 O at 2.28 Å (of which 2 O are now 3.09 to 3.41 Å away), and lies 1.2 Å off the site, and one O atom has moved 1.7 Å towards the defect's site, and two O have formed a bond of 1.30 Å.", "The defect's own relaxation in DD-RSH-CAM gained 0.18 eV at +4, 0.21 eV at +3, 0.10 eV at +2, 0.14 eV at +1, 0.05 eV at 0, 0.06 eV at −1 and 0.06 eV at −2. With self-interaction taken out, the study in r²SCAN traps a hole 1.31 eV from the valence-band top, at a charge of +1. Methods can differ by half an eV or more on such a carrier, even on one structure.", "At a charge of +1 the defect can capture an electron from the conduction-band bottom, which frees 4.51 eV. The atoms then move, by 3.4 amu^½ Å in mass-weighted distance, and give 1.33 eV to phonons, so the emission peaks at 3.18 eV. Of that relaxation, 0.32 eV is the correction for the cell's size, mostly for the ions' polarisation beyond it. The motion and its forces are only those within the cell. By the forces that set off that motion, the phonons' mean energy is 45 meV, and so the Huang–Rhys factor is 30. That makes the band 0.58 eV wide at half its height in the cold, and 0.69 eV at 300 K. The two states' parabolas cross 1.9 eV up, which is the classical barrier to capture without light. Any error in DD-RSH-CAM's gap passes into these energies. Stiff modes rule the phonons' mean energy, so the Huang–Rhys factor is a lower bound. This hybrid's light, as it's calculated here, wasn't checked against measurement.", "That near the conduction-band bottom, and at so high a charge, (−1/−2) may not lie in the gap at all, given the error of the correction for the cell's size.", "In the study in r²SCAN, the last hole at a charge of +4 is bound hardly more deeply, if at all, than one that traps itself in the perfect crystal, which gains 0.48 eV with its self-interaction avoided. So it may belong or pass to the host, and that charge may not be stable. In our tests on oxides of Zn, Cd or main-group metals, DD-RSH-CAM's gap was usually wider than the measured one, in nine of them by 0.7 eV on average. So this gap may be too wide, and levels may lie nearer one edge or both than is given.", "The search can miss holes that are trapped on separate anions, and the hybrid was given a further start for them only where its notes say so, on one choice of atoms. So a state with several holes may lie lower than any here, by some tenths of an eV or more, which would move or add levels on the valence band's side.", "At a charge of +4 or +3, some of the holes are in a bond between the host's own O atoms. In DD-RSH-CAM the lowest such bond that we found in the perfect crystal, calculated likewise, has its own level (+2/0) 1.36 eV above the valence-band top. The perfect crystal wasn't tried with several such bonds, which may attract each other, so a level at which a second one forms may still be the host's."]}, "run_times": ["HSE06 single point, with a search for lower states, in our DFT code, 2 runs (80 atoms): 390 to 434 s each on 8 vCPUs (AMD EPYC, Intel Xeon).", "HSE06 relaxation, with a search for lower states, in our DFT code, 9 runs (80 atoms): 262 to 2,368 s each on 8 vCPUs (AMD EPYC, Intel Xeon).", "HSE06 band edges of the host in our DFT code (40 atoms): 62 s on 16 vCPUs (AMD EPYC).", "HSE06 relaxation of the host's own cell in our DFT code (40 atoms): 125 s on 8 vCPUs (AMD EPYC).", "HSE06 band edges of the host in our DFT code (40 atoms): 200 s on 8 vCPUs (Intel Xeon).", "DD-RSH-CAM single point, with a search for lower states, in our DFT code, 2 runs (80 atoms): 291 to 574 s each on 8 vCPUs (AMD EPYC, Intel Xeon).", "DD-RSH-CAM relaxation, with a search for lower states, in our DFT code, 9 runs (80 atoms): 232 to 6,856 s each on 8 vCPUs (AMD EPYC, Intel Xeon).", "DD-RSH-CAM band edges of the host in our DFT code (40 atoms): 78 s on 16 vCPUs (AMD EPYC).", "DD-RSH-CAM relaxation of the host's own cell in our DFT code (40 atoms): 244 s on 8 vCPUs (AMD EPYC).", "DD-RSH-CAM band edges of the host in our DFT code (40 atoms): 572 s on 8 vCPUs (Intel Xeon).", "HSE06 single point of a reference in our DFT code, 2 runs (2 to 12 atoms): 20 to 31 s each on 8 vCPUs (AMD EPYC).", "r²SCAN single point, with a search for lower states, in our DFT code, 6 runs (80 atoms): 59 to 145 s each on 8 vCPUs (AMD EPYC, Intel Xeon).", "r²SCAN single point of a reference in our DFT code, 2 runs (2 to 12 atoms): 4 s each on 8 vCPUs (AMD EPYC).", "G₀W₀ of the host in our DFT code (40 atoms): 27 s on 16 vCPUs (Intel Xeon).", "G₀W₀ of a doped supercell in our DFT code (80 atoms): 100 s on 16 vCPUs (Intel Xeon)."]}